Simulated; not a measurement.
{"formula": "CsRbCaH4", "space_group": "I4mm", "property": "refractive index and optical absorption", "method": {"name": "r²SCAN by independent particles, moved to HSE06's gap, without excitons, local fields, phonons or spin–orbit coupling", "program": "dft", "known_error": "In our tests on 54 crystals with direct gaps over 1.2 eV, it missed the refractive index measured below the gap by 3% on average, while Abbe numbers were about a quarter too high, and absorption near the edge was often only half the measured."}, "notes": ["Coordinates of k are in the reciprocal axes of the conventional cell.", "The remaining notes are on the crystal's structure and ground state.", "The gap in r²SCAN is typically 20 to 30% too narrow, by our tests."], "values": {"refractive_index_at_long_wavelengths": 1.68, "electronic_permittivity": 2.83, "refractive_index_at_589_nm": 1.73, "refractive_index_at_589_nm_by_polarisation": {"across c": 1.73, "along c": 1.72}, "birefringence_at_long_wavelengths": 0.001, "birefringence_at_589_nm": 0.002, "abbe_number": 20, "onset_of_direct_absorption_at_1_per_μm_eV": 4.2, "onset_above_band_gap_eV": 0.0, "onset_of_direct_absorption_at_10_per_μm_eV": 4.54, "direct_absorption_at_589_nm_per_μm": 0, "efficiency_of_an_ideal_solar_cell_0.5_μm_thick_by_direct_absorption_percent": 0.0}, "structure": {"cell": {"a": 4.537, "c": 15.194}, "sites": [["Cs", "2a", 0, 0, 0], ["Rb", "2a", 0, 0, 0.2942], ["Ca", "2a", 0, 0, 0.6501], ["H", "2a", 0, 0, 0.4972], ["H", "2a", 0, 0, 0.8004], ["H", "4b", 0, 0.5, 0.1529]], "relaxed_in": "r²SCAN", "starting_structure": "a calculated one from the Alexandria database"}, "ground_state": {"method": "r²SCAN", "program": "dft", "energy_above_hull_meV_per_atom": 6, "magnetic_order": "none"}, "notes_on_the_results": {"notes": ["Every transition is moved up by 0.63 eV, which makes the least direct gap 4.20 eV, as in HSE06. That is also its band gap, to within 0.02 eV.", "The transition across r²SCAN's least direct gap, at the zone-boundary point k = (0.5, 0, 0.5), is allowed: its Kane energy 2|p|²/m is 1.55 eV, as a mean over polarisations (2.0 across c and 0.72 along c).", "Up to 11 eV, the mean ε₂, smoothed by 0.1 eV, has peaks of 2.8 at 5.5 eV, 3.0 at 6.1 eV, 4.2 at 7.6 eV and 4.8 at 8.1 eV.", "The onsets share the error of HSE06's gap. In our tests on crystals other than halides to which it gave 4 to 6 eV, HSE06 missed 14 measured band gaps by 0.4 eV on average, nearly always too narrow, and 28 edges of absorption by as much, either way."]}, "run_times": {"this_property": ["HSE06 single point with band energies (7 atoms, 32 k-points, bands at 3 k-points): 9 s on 16 vCPUs (Intel Xeon).", "r²SCAN single point with independent-particle optics (7 atoms, 100 k-points, 50-point k-mesh for the optics, 51 bands, k·p interpolation between the k-points): 26 s on 4 vCPUs (Intel Xeon).", "r²SCAN single point with independent-particle optics (7 atoms, 100 k-points, 1 k-point for the optics, 21 empty bands): 10 s on 4 vCPUs (Intel Xeon).", "Together these used 4.8 vCPU-minutes."]}}